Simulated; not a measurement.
{"formula": "W3MoTe2Se6", "space_group": "P-6m2", "property": "spin–orbit splittings at the band edges", "method": {"name": "r²SCAN with spin–orbit coupling", "program": "dft", "known_error": "In our tests on 11 semiconductors with no atom heavier than tellurium, r²SCAN's split-off energies were typically 5% under the measured ones (in Carrier and Wei, arXiv:cond-mat/0403409), while its gaps are usually too narrow, and its spin splittings have had only one test against measurement (Sakano et al., arXiv:1205.3005)."}, "notes": ["The bands, and so the gap, were made self-consistent with spin–orbit coupling, with no atom moved.", "Coordinates of k are in the reciprocal axes of the conventional cell.", "The remaining notes are on the crystal's structure and ground state.", "Without spin–orbit coupling, a narrow gap in r²SCAN+rVV10 of a compound of Sb, Te, Hg or Tl can be too wide as well as too narrow."], "caution": "The crystal's structure or ground state is in some doubt; see the notes after the results.", "structure": {"cell": {"a": 3.354, "c": 26.874}, "sites": [["W", "1a", 0, 0, 0], ["W", "2h", "1/3", "2/3", 0.2429], ["Mo", "1b", 0, 0, 0.5], ["Te", "2h", "1/3", "2/3", 0.4305], ["Se", "2g", 0, 0, 0.1816], ["Se", "2g", 0, 0, 0.3042], ["Se", "2h", "1/3", "2/3", 0.0613]], "relaxed_in": "r²SCAN+rVV10", "starting_structure": "a calculated one from the Alexandria database"}, "values": {"r²SCAN_gap_without_the_coupling_eV": 0.84, "r²SCAN_gap_with_the_coupling_eV": 0.8, "valence_top_at": "near k = (0.49, 0.02, 0)", "conduction_bottom_at": "near k = (0.19, 0.19, 0)", "valence_spin_splitting_meV": 61, "valence_spin_splitting_coefficient_α_eV_Å": 0.8, "conduction_spin_splitting_meV": 54}, "ground_state": {"method": "r²SCAN+rVV10", "program": "dft", "energy_above_hull_meV_per_atom": 26, "magnetic_order": "none"}, "notes_on_the_results": {"notes": ["Without the coupling, neither edge is a threefold level that lies clear of the other bands, so no split-off energy is given.", "Spins at the valence edge: the band's two branches lie 61 meV apart. The edge lies 0.040 Å⁻¹ from M, where time reversal makes them meet, and 13 meV higher than the band there. Near M they part by 2αk, with a linear coefficient α of 0.80 eV Å along [0 1 0] and next to nothing across it. The spins keep mostly to one axis, along [0 0 1]. Their component along it makes up 100% of their squared length, with each direction of k weighted by its splitting squared. Rashba's pattern makes up 50% of the spins' squared length, with the same weights.", "Spins at the conduction edge: the band's two branches lie 54 meV apart, with their spins along [0 0 1]. The edge is a valley away from the k-points at which time reversal makes them meet, so it has no linear coefficient.", "The remaining notes are on the crystal's structure and ground state.", "Learned potentials relaxed some other structures of this formula and put them higher, and DFT didn't calculate them, so one may still be lower."]}, "run_times": {"this_property": ["r²SCAN single point, 2 runs (12 atoms): 11 s (49 k-points) and 33 s (242 k-points) on 4 vCPUs (AMD EPYC).", "r²SCAN single point with band energies (12 atoms, 162 k-points, bands at 66 k-points): 15 s on 16 vCPUs (AMD EPYC).", "r²SCAN single point with band energies (12 atoms, 162 k-points, bands at 24 k-points): 31 s on 4 vCPUs (AMD EPYC).", "r²SCAN+SOC single point with band energies (12 atoms, 64 k-points, with a search for the band edges over many further k-points): 46 s on 16 vCPUs (AMD EPYC).", "Together these used 21 vCPU-minutes."]}}